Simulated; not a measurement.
{"formula": "ZrO2", "space_group": "Fm-3m", "property": "dielectric response", "method": {"name": "r²SCAN perturbation theory, at 0 K", "program": "dft", "known_error": "In our tests against measurements, in r²SCAN, electronic permittivities over 5, in transition metals' compounds, were typically 16% too high (12 crystals), and static ones from 20 to 40 were 16% off (20, mostly measured at room temperature)."}, "notes": ["The indices and the reflectance, at normal incidence, hold well below the gap and above the vibrations, and the polarisability is by Clausius and Mossotti's relation.", "The listed frequencies are harmonic, at Γ and transverse, with each degenerate set given once. Stability away from Γ wasn't calculated.", "The remaining notes are on the crystal's structure and ground state.", "A real form can lie above another if it is made at high pressure or temperature. DFT can also misrank two forms, as r²SCAN puts rutile above anatase, and hcp Co above bcc.", "The gap in r²SCAN is typically 20 to 30% too narrow, by our tests."], "structure": {"cell": {"a": 5.089}, "sites": [["Zr", "4a", 0, 0, 0], ["O", "8c", 0.25, 0.25, 0.25]], "relaxed_in": "r²SCAN", "starting_structure": "a measured one from the Crystallography Open Database"}, "values": {"static_permittivity": 39.8, "electronic_permittivity": 5.32, "ionic_permittivity": 34.5, "refractive_index": 2.31, "principal_refractive_indices": [2.306, 2.306, 2.306], "birefringence": 0.0, "reflectance_below_the_gap": 0.156, "electronic_polarisability_Å3_per_formula_unit": 4.64, "static_permittivity_tensor": [[39.8, 0, 0], [0, 39.8, 0], [0, 0, 39.8]], "electronic_permittivity_tensor": [[5.32, 0, 0], [0, 5.32, 0], [0, 0, 5.32]], "born_charges_e": [{"site": "Zr", "mean": 5.68}, {"site": "O", "mean": -2.84}], "infrared_active_frequencies_cm-1": [243], "permittivity_that_each_adds": [34.5], "other_optical_frequencies_cm-1": [574], "highest_polar_longitudinal_frequency_cm-1": 665}, "measured": ["Measured: electronic permittivity 4.8 (cubic).", "Measured on ZrO2 (monoclinic, P21/c): highest zone-centre phonon 753 cm⁻¹ (powder, Raman spectroscopy).", "Measured on ZrO2 (monoclinic, P21/c): highest zone-centre phonon 757 cm⁻¹ (highest Raman-active mode, Raman spectroscopy).", "Measured: refractive index 2.16 (cubic, single crystal, at 589 nm, synthetic cubic zirconia gem).", "Measured: refractive index 2.1503 (cubic, at 643.847 nm, 298 K, yttria-stabilised cubic zirconia).", "Measured: refractive index 2.17 (cubic).", "Measured on ZrO2 (phase not stated): size of the birefringence 0.07.", "Measured on ZrO2 (baddeleyite, P21/c): size of the birefringence 0.07 (greatest minus least index).", "Measured: static permittivity 29.3 (cubic).", "Measured: static permittivity 27.2 (cubic).", "Measured: zone-centre LO phonon 680 cm⁻¹ (fluorite)."], "ground_state": {"method": "r²SCAN", "program": "dft", "energy_above_hull_meV_per_atom": 56, "magnetic_order": "none"}, "notes_on_the_results": {"notes": ["The ions' part of the static permittivity comes from the vibration at 243 cm⁻¹, whose kinetic energy is 74% O and 26% Zr.", "The lowest optical vibration's kinetic energy is 74% O and 26% Zr, and the highest one's 100% O.", "The structure's symmetry forbids piezoelectricity.", "The remaining notes are on the crystal's structure and ground state.", "The crystal lies 56 meV per atom above another structure of this formula, a measured one (COD 2300296) in space group P2_1/c."]}, "run_times": {"this_property": ["r²SCAN DFPT Γ-point phonons, permittivity and Born charges with their ground state (3 atoms, 7×7×7 k-mesh, further k-points of its own for the field's response): 3 s on 4 vCPUs (AMD EPYC 9R45)."]}}